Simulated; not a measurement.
{"formula": "Rb2HgI4", "space_group": "P2_1/m", "property": "relaxed structure and formation energy", "method": {"name": "r²SCAN+rVV10", "program": "dft"}, "notes": ["A learned potential took the relaxation's first steps, and DFT finished it. No distortion of lower symmetry was looked for, except any that an order of spins or orbitals brings, so the crystal may be unstable against one.", "The values with spin–orbit coupling rest on a further run, with no atom moved. All the others leave it out.", "The hull is built from a list of measured and predicted phases of these elements, in the same method. Most of those were relaxed by a learned potential and then loosely by DFT, which in a few left the potential's cell as it was.", "A label such as Rb1 counts that element's sites, in the structure's order.", "The formation energy is relative to bcc Rb, solid Hg and solid I₂.", "The gap of a halide in r²SCAN+rVV10 is typically 25 to 35% too narrow, by our tests.", "With spin–orbit coupling a gap in r²SCAN+rVV10 is usually too narrow, so it needn't be nearer the real one than the gap without."], "structure": {"cell": {"a": 8.068, "b": 8.185, "c": 9.914, "beta": 108.11}, "sites": [["Rb", "2e", 0.2293, 0.25, 0.0572], ["Rb", "2e", 0.2468, 0.25, 0.5629], ["Hg", "2e", 0.7766, 0.25, 0.1964], ["I", "2e", 0.5879, 0.25, 0.3903], ["I", "2e", 0.59, 0.25, 0.9061], ["I", "4f", 0.0164, 0.5127, 0.2586]], "relaxed_in": "r²SCAN+rVV10", "before_relaxation": {"source": "a calculated one, made by putting other elements into a structure from the Materials Project or the Crystallography Open Database and relaxing it with the learned potential PET-OMat", "space_group": "P2_1/m", "cell": {"a": 8.484, "b": 8.497, "c": 10.292, "beta": 107.8}, "sites": [["Rb", "2e", 0.2259, 0.25, 0.0552], ["Rb", "2e", 0.2467, 0.25, 0.5607], ["Hg", "2e", 0.7707, 0.25, 0.1956], ["I", "2e", 0.5775, 0.25, 0.3775], ["I", "2e", 0.5865, 0.25, 0.9154], ["I", "4f", 0.0014, 0.5076, 0.2573]]}}, "values": {"formation_energy_eV_per_atom": -1.136, "energy_above_hull_meV_per_atom": 4, "cohesive_energy_eV_per_atom": 2.31, "band_gap_eV": 2.26, "gap_is_direct": true, "least_direct_gap_eV": 2.26, "density_g_per_cm3": 4.69, "volume_Å3_per_atom": 44.44, "magnetic_order": "none", "formation_energy_with_spin_orbit_eV_per_atom": -1.129, "band_gap_with_spin_orbit_eV": 2.08, "least_direct_gap_with_spin_orbit_eV": 2.08, "dimensions_of_bonding": 3, "is_polar": false, "nearest_neighbours_Å": {"Hg–I": 2.8, "Rb–I": 3.65}, "neighbours": {"Rb1": "8 I (6 at 3.65 to 3.70 and 2 at 4.32 Å) and 2 Hg at 4.20 and 4.29 Å [1 more I at 4.90 Å]", "Rb2": "8 I (6 at 3.66 to 3.71 and 2 at 4.28 Å) [1 more I at 5.05 Å]", "Hg": "4 I (2 at 2.80 and 2 at 2.83 Å) [HgI₄ tetrahedron, angles 99 to 118°]", "I1": "1 Hg at 2.80 Å and 4 Rb (1 at 3.65, 1 at 3.66 and 2 at 4.28 Å)", "I2": "1 Hg at 2.80 Å and 4 Rb (2 at 3.66 and 2 at 4.32 Å)", "I3": "1 Hg at 2.83 Å and 4 Rb (1 at 3.69, 2 at 3.70 and 1 at 3.71 Å)"}, "lowest_mixture_of_other_formulas": [{"formula": "Rb4HgI6", "space_group": "P4/mnc", "share_of_atoms": 0.524, "formation_energy_eV_per_atom": -1.357, "structure_is_by_analogy": true}, {"formula": "RbHgI3", "space_group": "P2_1/c", "share_of_atoms": 0.476, "formation_energy_eV_per_atom": -0.901, "structure_is_from": "Alexandria"}], "energy_above_that_mixture_meV_per_atom": 4}, "notes_on_the_results": {"notes": ["Another structure of this formula, one built by analogy with a form of Cs₂HgI₄, in space group P2_1, lies 3 meV per atom below the crystal, which counts as a tie, and has nearly the same volume.", "No moments survive from a start with parallel spins.", "The band gap is direct, at Γ."], "on_the_method": {"known_error": "On compounds with a large volume per atom in our tests, it missed measured formation enthalpies by 0.06 eV per atom and volumes by 1.7% on average. Its competing phases and elements may have used any of our builds. Put on one zero, their energies agreed within 0.13 meV per atom in nine of ten, but about one magnetic run in fifty ended in another state."}}, "run_times": {"relaxation_and_ground_state": ["The learned potential PET-MAD, first guess at the structure, which DFT may not use (14 atoms): 10 s on 4 vCPUs (AMD EPYC).", "r²SCAN+rVV10 single point, 2 runs (14 atoms): 17 s (12 k-points) and 41 s (16 k-points, spin-polarised) on 4 vCPUs (Intel Xeon).", "r²SCAN+rVV10 relaxation, 2 runs (14 atoms): 17 s (72 k-points, 2 steps) and 21 s (16 k-points, 9 steps) on 16 vCPUs (Intel Xeon).", "r²SCAN+rVV10 single point with band energies (14 atoms, 3×3×3 k-mesh, bands at 68 k-points): 24 s on 16 vCPUs (Intel Xeon).", "r²SCAN+rVV10 single point with band energies (14 atoms, 3×3×3 k-mesh, bands at 5 k-points): 26 s on 4 vCPUs (Intel Xeon).", "r²SCAN+rVV10+SOC single point with band energies, 2 runs (14 atoms, 12 k-points): 29 s (bands at 13 k-points) and 33 s (with a search for the band edges over many further k-points) on 16 vCPUs (Intel Xeon).", "Together these used 39 vCPU-minutes."]}}